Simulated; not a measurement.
{"formula": "Rb3GaPb4", "space_group": "Pmmn", "property": "orbital make-up of the electronic states", "method": {"name": "r²SCAN, with Löwdin's projections of the states", "program": "our DFT code", "known_error": "In our tests on 61 crystals, our DFT code and VASP agreed within 0.05 eV on a centre and 1 point on a share nine times in ten, but another choice of orbitals often changes a share by 10 to 60% of itself, and typically moves a centre by 0.1 eV, or by 0.3 for an early metal's d and 0.7 for a metal's p."}, "notes": ["Our DFT code projects the states on free atoms' orbitals, made orthogonal by Löwdin's method, and our own script averages over energy, so counts and shares are approximate.", "A shell's centre is the mean energy of the middle 80% of its filled states, over all its element's atoms, and its marks are the means around their 10% and 90% points. Its count includes its share of the bonds, so a formally empty shell has one too.", "Energies are from the Fermi level, and states are counted down to −17 eV. A shell may have gaps between its marks, so its centre is a mean and needn't be a level. Weight in a distant band can pull a mark far out, and the centre too.", "Densities of states are of both spins, and are converged to about 5%, except beside narrow peaks and in dips. Those at the Fermi level are averaged over about 0.1 eV, so beside a steep edge they take in its tail.", "The empty d shell of Rb isn't projected on, though those of Ca, Sr and Ba are. So the other atoms' figures take in part of that weight, and can read up to about a fifth higher than they would beside one of those three.", "The rest of the states lies in shells that aren't named, such as most elements' outer s, or in no orbital, as between the atoms. Most metals' empty p shells aren't projected on, so their neighbours' counts and shares take in part of that weight.", "These states are calculated without spin–orbit coupling, which would split Pb 6p and Rb 4p."], "values": {"filled_shells": {"Rb 4p": {"electrons_per_atom": 6.0, "centre_eV": -13.09, "lower_mark_eV": -13.2, "upper_mark_eV": -13.0}, "Ga 4s": {"electrons_per_atom": 1.2, "centre_eV": -6.13, "lower_mark_eV": -9.7, "upper_mark_eV": -4.6}, "Ga 4p": {"electrons_per_atom": 2.2, "centre_eV": -2.88, "lower_mark_eV": -9.2, "upper_mark_eV": -0.3}, "Pb 6s": {"electrons_per_atom": 1.7, "centre_eV": -8.6, "lower_mark_eV": -10.8, "upper_mark_eV": -5.2}, "Pb 6p": {"electrons_per_atom": 2.7, "centre_eV": -2.19, "lower_mark_eV": -6.7, "upper_mark_eV": -0.8}}, "states_at_the_fermi_level_per_eV_per_atom": 0.32, "mean_states_per_eV_per_atom_in_ranges_from_the_fermi_level": {"−1.5 to 0 eV": 0.33, "−0.3 to 0 eV": 0.32, "0 to 0.3 eV": 0.48, "0 to 1.5 eV": 0.53}, "shares_at_the_fermi_level_percent": {"Pb 6p": 63, "Ga 4p": 21, "Pb 6s": 5, "Ga 4s": 2, "the rest": 10}, "states_at_the_fermi_level_per_eV_per_atom_of_its_element": {"Ga 4s": 0.038, "Ga 4p": 0.53, "Pb 6s": 0.031, "Pb 6p": 0.4}}, "structure": {"origin_choice": 2, "cell": {"a": 7.298, "b": 13.817, "c": 6.502}, "sites": [["Rb", "2a", 0.25, 0.25, 0.0345], ["Rb", "4e", 0.25, 0.0046, 0.6705], ["Ga", "2b", 0.25, 0.75, 0.8071], ["Pb", "4e", 0.25, 0.6316, 0.1678], ["Pb", "4f", 0.0016, 0.25, 0.5255]], "relaxed_in": "r²SCAN", "starting_structure": "a calculated one from the Alexandria database"}, "ground_state": {"method": "r²SCAN", "program": "our DFT code", "energy_above_hull_meV_per_atom": 55, "magnetic_order": "none"}, "notes_on_the_results": {"notes": ["Within 1.5 eV of the Fermi level the density of states, per eV and atom and averaged over about 0.1 eV, is highest (0.99) at −1.40 eV. It stays above half of that from −2.73 to −1.27 eV, which reaches beyond those 1.5 eV. Within 1.5 eV of the Fermi level it is lowest (0.055) at −1.05 eV."]}, "run_times": {"this_property": ["Our DFT code, r²SCAN single point with density of states (16 atoms, 90 k-points, 450-point k-mesh for the density of states): 82 s on 16 vCPUs (Intel Xeon)."]}}